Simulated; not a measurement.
{"formula": "RbLaZnS3", "space_group": "Cmcm", "property": "electric field gradients and quadrupole couplings", "method": {"name": "r²SCAN+rVV10", "program": "dft", "known_error": "In our tests on 74 crystals, 83 quadrupole couplings of various elements lay typically 10% from the measured ones, and within 25% four times in five, though small ones can be far off."}, "notes": ["The gradients are for atoms at rest. Vzz is the tensor's principal value of largest size. A coupling is the size of eQVzz/h, for the isotope's tabulated quadrupole moment Q (Stone, IAEA, INDC(NDS)-0833, 2021). A site's number counts its element's sites in the structure's order.", "The remaining notes are on the crystal's structure and ground state.", "The gap in r²SCAN+rVV10 is typically 20 to 30% too narrow, by our tests."], "values": {"sites": {"Rb": {"Vzz_1e21_V_per_m2": -0.6, "asymmetry": 0.31, "isotope": "87Rb", "quadrupole_coupling_size_MHz": 1.93, "highest_NQR_line_MHz": 0.982}, "La": {"Vzz_1e21_V_per_m2": 8.28, "asymmetry": 0.15, "Vzz_axis": "at 74° to its shortest bond (to S)", "isotope": "139La", "quadrupole_coupling_size_MHz": 41.3, "highest_NQR_line_MHz": 8.82}, "Zn": {"Vzz_1e21_V_per_m2": -5.51, "asymmetry": 0.07, "isotope": "67Zn", "quadrupole_coupling_size_MHz": 16.3, "highest_NQR_line_MHz": 4.87}, "S1": {"Vzz_1e21_V_per_m2": 7.36, "asymmetry": 0.59, "isotope": "33S", "quadrupole_coupling_size_MHz": 12.3, "highest_NQR_line_MHz": 6.52}, "S2": {"Vzz_1e21_V_per_m2": 8.15, "asymmetry": 0.13, "isotope": "33S", "quadrupole_coupling_size_MHz": 13.7, "highest_NQR_line_MHz": 6.86}}}, "structure": {"cell": {"a": 4.162, "b": 14.308, "c": 11.105}, "sites": [["Rb", "4c", 0, 0.2588, 0.25], ["La", "4a", 0, 0, 0], ["Zn", "4c", 0, 0.5401, 0.25], ["S", "4c", 0, 0.9438, 0.25], ["S", "8f", 0, 0.3746, 0.5748]], "relaxed_in": "r²SCAN+rVV10", "starting_structure": "a calculated one from the Alexandria database"}, "ground_state": {"method": "r²SCAN+rVV10", "program": "dft", "energy_above_hull_meV_per_atom": 29, "magnetic_order": "none"}, "notes_on_the_results": {"notes": ["Among the atoms of La, Vzz lies along 2 different directions."]}, "run_times": {"this_property": ["r²SCAN+rVV10 single point with electric field gradients (12 atoms, 108 k-points): 49 s on 4 vCPUs (Intel Xeon)."]}}